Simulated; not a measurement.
{"formula": "Ta2S", "space_group": "Pbcm", "property": "surface energy and work function", "of": {"face": "(0 0 1)", "termination": "half a plane of S, with Ta at 1.39 Å beneath it as cut"}, "method": {"name": "r²SCAN on a slab", "program": "dft", "known_error": "In our r²SCAN tests, work functions were 0.2 eV too low on average and up to 0.7 (37 faces of 16 crystals), and five elements' mean surface energies within 21% of measurement; compounds' are untested."}, "notes": ["The surface stress is rough: in our test on one face of a metal, it went from 0.8 to 1.9 N/m with the mesh and the thickness.", "The cut leaves half of one plane on each side, and a face that ends in a whole plane can have very different values.", "The cut breaks 14.5 Ta–S (2.50 to 2.61 Å) and 9.6 Ta–Ta (3.22 to 3.32 Å) bonds per nm², for the two new faces together.", "The slab is bare and stoichiometric. A learned potential (PET-OMat) chose its cut and starting positions, from which r²SCAN relaxed it. A reconstruction may have been missed, and no other thickness was tried.", "The values leave out spin–orbit coupling."], "values": {"surface_energy_J_per_m2": 0.7, "work_function_eV": 4.53, "tensile_surface_stress_averaged_over_directions_N_per_m": 1.4, "outer_atoms_move_out_from_slab_middle_A": {"S": -0.1}}, "structure": {"cell": {"a": 7.387, "b": 5.616, "c": 15.252}, "sites": [["Ta", "4d", 0.0088, 0.1329, 0.25], ["Ta", "4d", 0.3498, 0.8718, 0.25], ["Ta", "8e", 0.0956, 0.6045, 0.5908], ["Ta", "8e", 0.2822, 0.1043, 0.6544], ["S", "4c", 0.1778, 0.25, 0], ["S", "8e", 0.4126, 0.7334, 0.5982]], "relaxed_in": "r²SCAN", "starting_structure": "a measured one from the Crystallography Open Database", "slab": {"atoms": 36, "thickness_A": 15.3, "surface_cell": {"a": 5.62, "b": 7.39, "gamma": 90.0}}}, "ground_state": {"method": "r²SCAN", "program": "dft", "energy_above_hull_meV_per_atom": 27, "magnetic_order": "none"}, "notes_on_the_results": {"notes": ["Another cut of this face gives 0.74 J/m², as the mean of its two sides.", "The remaining notes are on the crystal's structure and ground state.", "An estimate puts this formula's other structure higher. It rests on a stored DFT result in the DFT code's r²SCAN+rVV10, shifted by a fit to the scale of the DFT code's r²SCAN. Only the shift depends on a structure that a learned potential relaxed."]}, "run_times": {"this_property": ["The learned potential PET-OMat, first guess at the structure, which DFT may not use (36 atoms): 16 s on 4 vCPUs (AMD EPYC).", "The learned potential PET-OMat, screening and relaxations of candidate slabs, 4 runs: from 1.8 min (at most 112 atoms, 1 face) to 4.8 min (at most 112 atoms, 12 faces) on 16 vCPUs, summing to 13 min.", "r²SCAN relaxation in a fixed cell, 4 runs (cell with vacuum): from 43 s (36 atoms, 35 k-points, 6 steps) to 2.5 min (72 atoms, 21 k-points, 7 steps) on 16 vCPUs (AMD EPYC), summing to 5.3 min.", "r²SCAN single point, 2 runs (36 atoms): 2.9 min (400 k-points) and 3.3 min (80 k-points, cell with vacuum) on 4 vCPUs.", "r²SCAN single point, 5 runs: from 58 s (36 atoms, 360 k-points) to 1.9 min (72 atoms, 40 k-points, cell with vacuum) on 16 vCPUs, summing to 7.2 min.", "Together these used 7.2 vCPU-hours.", "These runs were for 4 cuts of its faces together."]}}